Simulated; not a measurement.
{"material": "amorphous Al₂Hf₂O₇ on Ge", "family": "amorphous insulators on silicon, germanium and other cubic channels", "design": {"channel": "Ge", "host": "Hf", "guest": "Al", "share": 0.5, "nitrogen": 0}, "what": "one periodic stack of amorphous Al₂Hf₂O₇ and Ge(001), with two interfaces", "formula": "Al24Hf24Ge88O100", "method": "A stack is periodic, with two abrupt interfaces on Ge(001), and has no native oxide, interlayer, hydrogen or fixed charge. The insulator has just enough extra anions to take the electrons of the faces' cut bonds. The insulator was melted and quenched between the faces by the learned potential PET-MAD, with every mass set to 25 u, under restraints that keep the channel whole, its back bonds free of anions, the anions apart and the film unpolarised. Then r²SCAN relaxed it for up to about eight steps at one k-point, with the channel's inner planes held, and lined up the two sides by the potentials at their atoms. The insulator's edges are medians over 6 cells of the glass alone, which PET-MAD quenched and r²SCAN relaxed. They are from PBE0 with 1/ε∞ of exact exchange, in one snapshot of PET-MAD's zero-point and 300 K vibrations. The channel's edges are HSE06's at r²SCAN's lattice, with the valence edge raised as spin–orbit coupling raises r²SCAN's. The code is our DFT code, but for the channel's lattice and spin–orbit shift and the glass's ε∞, which are VASP's.", "check_against_measurements": {"summary": "This method failed its check, against internal photoemission from one group on 12 channels and photoemission from seven groups on silicon. Between channels, a change in the insulator's conduction edge over the channel's valence edge was 0.68 eV off (root mean square), where 0.5 was allowed and predicting no change gives 0.70. A change of insulator was 0.69 eV off for electrons, against 0.64, and 0.87 for holes, against 0.92. Without silica, both were about twice as far off as predicting no change. Against internal photoemission, the conduction edges of insulators other than silica lay 0.5 eV too low on silicon, on average, and 0.5 eV too high on germanium. Barriers for holes were 0.7 eV too high on average, and Al₂O₃'s and HfO₂'s on silicon 0.9 to 2.3 eV too high. Nine of the alloy channels weren't compared, SiGe among them. The channel's gap, which the barrier for electrons subtracts, is unchecked, as are the density, the permittivity and the bonds.", "properties": {}}, "caveats": ["The potential feels no long-range field, and it sets where the ions near the interface end up, and so the interface's dipole. Melting eight pairs again in r²SCAN moved their mean barriers by up to 0.7 eV, and the standard errors leave that out.", "A stack has a gap if r²SCAN gives it over 0.3 eV at its one k-point. The others are averaged in, and the mean is unsound if they are the majority.", "By our own rule, a cell is partly crystallised if its cations' strongest Bragg peak is over half a perfect crystal's. Glassy ones have 0.15 to 0.4 of it, and some lie between.", "The hybrid's gaps of these glasses can miss those of real films by about 2 eV either way. Silica's is 9.9 eV against a measured 8.9 (Afanas'ev and Stesmans, 2000)."], "against_photoemission": "This very pair wasn't compared. In the check's Al₂O₃ on Ge, the insulator's conduction edge over the channel's valence edge is 0.58 eV above one group's measured value, and the barrier for holes is 0.48 eV above what follows from that group's gap of the insulator. In the check's HfO₂ on Ge, the insulator's conduction edge over the channel's valence edge is 0.52 eV above one group's measured value, and the barrier for holes is within 0.1 eV of what follows from that group's gap of the insulator. In the check's Hf₂La₂O₇ on Ge, the insulator's conduction edge over the channel's valence edge is 0.71 eV above one group's measured value, and the barrier for holes is 0.65 eV below what follows from that group's gap of the insulator. This design may miss by another amount.", "this_stack": {"electron_barrier_ev": 2.803, "hole_barrier_ev": 3.221, "r2scan_gap_at_one_k_point_ev": 0.992}, "mean_of_all_stacks": {"electron_barrier_ev": 3.078, "hole_barrier_ev": 2.946, "percent_with_a_gap": 90.0}, "partly_crystallised": false, "strongest_bragg_peak_of_the_cations": 0.266, "mean_atom_of_the_channel_faces": {"bonds_to_insulator_anions": 2.125, "bonds_to_insulator_cations": 0.0, "bonds_along_the_face": 0.0, "share_with_under_four_bonds": 0.0}, "largest_force_left_ev_angstrom": 0.125, "quench_ps": 14.1, "structure_from_learned_potential": {"lattice_angstrom": [[11.361, 0.0, 0.0], [0.0, 11.361, 0.0], [0.0, 0.0, 31.525]], "sites_fractional": [["Ge", 0.9974, 0.9876, 0.4578], ["Ge", 0.2708, 0.2866, 0.4591], ["Ge", 0.0103, 0.5254, 0.4549], ["Ge", 0.2331, 0.7321, 0.4355], ["Ge", 0.5176, 0.0289, 0.4442], ["Ge", 0.7433, 0.2111, 0.4568], ["Ge", 0.4902, 0.5133, 0.4534], ["Ge", 0.7194, 0.7527, 0.4471], ["Ge", 0.1155, 0.3704, 0.4114], ["Ge", 0.3702, 0.1471, 0.4078], ["Ge", 0.1134, 0.8828, 0.4037], ["Ge", 0.3782, 0.6159, 0.3977], ["Ge", 0.6278, 0.3707, 0.4148], ["Ge", 0.8757, 0.111, 0.4076], ["Ge", 0.6167, 0.8833, 0.3992], ["Ge", 0.8746, 0.6366, 0.4087], ["Ge", 0.9963, 0.2454, 0.3637], ["Ge", 0.2524, 0.0061, 0.3628], ["Ge", 0.9972, 0.7514, 0.3598], ["Ge", 0.2411, 0.4894, 0.3606], ["Ge", 0.5047, 0.2571, 0.3624], ["Ge", 0.7523, 0.0004, 0.3589], ["Ge", 0.4981, 0.7503, 0.3575], ["Ge", 0.7502, 0.4994, 0.3655], ["Ge", 0.125, 0.125, 0.3153], ["Ge", 0.375, 0.375, 0.3153], ["Ge", 0.125, 0.625, 0.3153], ["Ge", 0.375, 0.875, 0.3153], ["Ge", 0.625, 0.125, 0.3153], ["Ge", 0.875, 0.375, 0.3153], ["Ge", 0.625, 0.625, 0.3153], ["Ge", 0.875, 0.875, 0.3153], ["Ge", 0.0, 0.0, 0.2703], ["Ge", 0.25, 0.25, 0.2703], ["Ge", 0.0, 0.5, 0.2703], ["Ge", 0.25, 0.75, 0.2703], ["Ge", 0.5, 0.0, 0.2703], ["Ge", 0.75, 0.25, 0.2703], ["Ge", 0.5, 0.5, 0.2703], ["Ge", 0.75, 0.75, 0.2703], ["Ge", 0.125, 0.375, 0.2252], ["Ge", 0.375, 0.125, 0.2252], ["Ge", 0.125, 0.875, 0.2252], ["Ge", 0.375, 0.625, 0.2252], ["Ge", 0.625, 0.375, 0.2252], ["Ge", 0.875, 0.125, 0.2252], ["Ge", 0.625, 0.875, 0.2252], ["Ge", 0.875, 0.625, 0.2252], ["Ge", 0.0, 0.25, 0.1802], ["Ge", 0.25, 0.0, 0.1802], ["Ge", 0.0, 0.75, 0.1802], ["Ge", 0.25, 0.5, 0.1802], ["Ge", 0.5, 0.25, 0.1802], ["Ge", 0.75, 0.0, 0.1802], ["Ge", 0.5, 0.75, 0.1802], ["Ge", 0.75, 0.5, 0.1802], ["Ge", 0.125, 0.125, 0.1351], ["Ge", 0.375, 0.375, 0.1351], ["Ge", 0.125, 0.625, 0.1351], ["Ge", 0.375, 0.875, 0.1351], ["Ge", 0.625, 0.125, 0.1351], ["Ge", 0.875, 0.375, 0.1351], ["Ge", 0.625, 0.625, 0.1351], ["Ge", 0.875, 0.875, 0.1351], ["Ge", 0.0005, 0.0046, 0.0907], ["Ge", 0.2584, 0.2422, 0.0896], ["Ge", 0.0039, 0.4963, 0.0888], ["Ge", 0.2519, 0.7508, 0.0882], ["Ge", 0.5011, 0.9978, 0.0872], ["Ge", 0.7574, 0.2465, 0.087], ["Ge", 0.5043, 0.4978, 0.0892], ["Ge", 0.7551, 0.7454, 0.0917], ["Ge", 0.1342, 0.3671, 0.0468], ["Ge", 0.3835, 0.1256, 0.0394], ["Ge", 0.1282, 0.8866, 0.0466], ["Ge", 0.3799, 0.6236, 0.0439], ["Ge", 0.635, 0.3762, 0.0431], ["Ge", 0.892, 0.1275, 0.0405], ["Ge", 0.6319, 0.8653, 0.0464], ["Ge", 0.8846, 0.6309, 0.0458], ["Ge", 0.0454, 0.2349, 0.9939], ["Ge", 0.2547, 0.9948, 0.9957], ["Ge", 0.9946, 0.776, 0.0021], ["Ge", 0.275, 0.4734, 0.0029], ["Ge", 0.4977, 0.2731, 0.9954], ["Ge", 0.7768, 0.9725, 0.0052], ["Ge", 0.5272, 0.7216, 0.9986], ["Ge", 0.7467, 0.5238, 0.0006], ["O", 0.2621, 0.2251, 0.5093], ["O", 0.9086, 0.3853, 0.8695], ["O", 0.889, 0.2599, 0.6277], ["Al", 0.1036, 0.5303, 0.8499], ["Hf", 0.549, 0.7682, 0.7985], ["O", 0.161, 0.1459, 0.9704], ["O", 0.472, 0.9607, 0.4918], ["O", 0.9673, 0.241, 0.7956], ["O", 0.6931, 0.6011, 0.5436], ["O", 0.2324, 0.4503, 0.5471], ["Al", 0.8538, 0.1608, 0.6671], ["O", 0.1679, 0.6995, 0.6454], ["Hf", 0.7291, 0.2958, 0.7397], ["O", 0.217, 0.6972, 0.5543], ["Hf", 0.1534, 0.1153, 0.5414], ["O", 0.3645, 0.8351, 0.8797], ["Al", 0.2655, 0.758, 0.8457], ["O", 0.5265, 0.9918, 0.7419], ["O", 0.3881, 0.3785, 0.9788], ["O", 0.7969, 0.7099, 0.8814], ["O", 0.674, 0.4936, 0.8914], ["O", 0.9991, 0.8575, 0.612], ["O", 0.4018, 0.4954, 0.8961], ["O", 0.6973, 0.205, 0.6725], ["O", 0.5694, 0.2432, 0.9473], ["Hf", 0.1362, 0.3918, 0.5915], ["O", 0.6947, 0.8144, 0.499], ["O", 0.5968, 0.9303, 0.6577], ["Hf", 0.0796, 0.6995, 0.5925], ["O", 0.8337, 0.2374, 0.4998], ["O", 0.6934, 0.0241, 0.9636], ["O", 0.8731, 0.8632, 0.9846], ["O", 0.958, 0.7485, 0.7994], ["O", 0.5483, 0.4065, 0.6309], ["O", 0.1024, 0.912, 0.6836], ["Hf", 0.9434, 0.7876, 0.8582], ["O", 0.7709, 0.0381, 0.5473], ["Al", 0.4292, 0.9816, 0.864], ["O", 0.9902, 0.0559, 0.5614], ["O", 0.1054, 0.0745, 0.4817], ["O", 0.6208, 0.6904, 0.6615], ["O", 0.3804, 0.5108, 0.7774], ["O", 0.3902, 0.1656, 0.7942], ["O", 0.9987, 0.4275, 0.7213], ["O", 0.9996, 0.6174, 0.8761], ["O", 0.2159, 0.314, 0.7559], ["Hf", 0.057, 0.2744, 0.7396], ["O", 0.6215, 0.5995, 0.9756], ["Al", 0.4083, 0.868, 0.9337], ["O", 0.7337, 0.127, 0.7768], ["O", 0.2612, 0.141, 0.6009], ["O", 0.7175, 0.8567, 0.5856], ["Hf", 0.2801, 0.5828, 0.5137], ["Al", 0.1104, 0.8663, 0.9197], ["O", 0.3676, 0.8813, 0.9869], ["Al", 0.6939, 0.8202, 0.6388], ["O", 0.0581, 0.1567, 0.8875], ["O", 0.0301, 0.5277, 0.5941], ["O", 0.3955, 0.3162, 0.6979], ["Hf", 0.5444, 0.5917, 0.9049], ["Al", 0.3568, 0.017, 0.5931], ["O", 0.1331, 0.8089, 0.8678], ["Al", 0.3842, 0.5156, 0.8362], ["O", 0.2942, 0.0572, 0.7057], ["Al", 0.2268, 0.828, 0.6622], ["Al", 0.5839, 0.6784, 0.5182], ["O", 0.4981, 0.9834, 0.9149], ["O", 0.3129, 0.7658, 0.4823], ["O", 0.8073, 0.3804, 0.5678], ["Hf", 0.6151, 0.0954, 0.6291], ["O", 0.5115, 0.6978, 0.7427], ["Al", 0.1415, 0.0433, 0.7089], ["Hf", 0.6344, 0.1108, 0.9145], ["O", 0.2813, 0.9669, 0.5465], ["O", 0.0206, 0.4894, 0.8032], ["O", 0.3002, 0.0709, 0.8647], ["O", 0.6096, 0.6432, 0.4605], ["O", 0.7274, 0.4327, 0.6944], ["Al", 0.9399, 0.8927, 0.6668], ["O", 0.1482, 0.6304, 0.744], ["Hf", 0.5587, 0.1005, 0.7898], ["Al", 0.8556, 0.7778, 0.7601], ["O", 0.9364, 0.8948, 0.496], ["O", 0.8863, 0.642, 0.7307], ["O", 0.4594, 0.574, 0.5079], ["Hf", 0.7766, 0.6, 0.6812], ["Hf", 0.8407, 0.5447, 0.8973], ["O", 0.3272, 0.9167, 0.6338], ["O", 0.3016, 0.2522, 0.9047], ["Al", 0.0135, 0.5582, 0.7507], ["O", 0.213, 0.4968, 0.9535], ["O", 0.122, 0.1853, 0.6823], ["Hf", 0.8627, 0.2035, 0.562], ["O", 0.6366, 0.0979, 0.4744], ["Al", 0.3715, 0.8652, 0.5186], ["O", 0.0561, 0.2648, 0.5608], ["Al", 0.4876, 0.6844, 0.6885], ["Hf", 0.2914, 0.2072, 0.6618], ["Hf", 0.3848, 0.3257, 0.7651], ["O", 0.3968, 0.5635, 0.6851], ["O", 0.0825, 0.7571, 0.957], ["O", 0.9911, 0.3115, 0.9508], ["O", 0.844, 0.5153, 0.9578], ["O", 0.9444, 0.5063, 0.5034], ["Hf", 0.9026, 0.0583, 0.7733], ["O", 0.7935, 0.1217, 0.8899], ["O", 0.3844, 0.3586, 0.8322], ["Al", 0.417, 0.4283, 0.6588], ["O", 0.1438, 0.4049, 0.8806], ["Al", 0.2791, 0.4053, 0.915], ["O", 0.8036, 0.5383, 0.6251], ["O", 0.3575, 0.7911, 0.6968], ["O", 0.4933, 0.7387, 0.942], ["O", 0.8268, 0.7776, 0.664], ["Al", 0.9105, 0.3756, 0.8133], ["O", 0.8919, 0.913, 0.7331], ["O", 0.3446, 0.4267, 0.4662], ["O", 0.5249, 0.1402, 0.8577], ["O", 0.4534, 0.1155, 0.6525], ["O", 0.5107, 0.0268, 0.5784], ["O", 0.5231, 0.9335, 0.8222], ["O", 0.7833, 0.3979, 0.7845], ["O", 0.6877, 0.2092, 0.5901], ["Al", 0.2069, 0.1216, 0.9098], ["O", 0.8862, 0.1963, 0.7196], ["O", 0.4968, 0.7942, 0.5426], ["O", 0.2754, 0.3734, 0.6337], ["O", 0.9152, 0.981, 0.8295], ["O", 0.1504, 0.6128, 0.4658], ["O", 0.7126, 0.7792, 0.7821], ["Al", 0.9301, 0.0578, 0.8793], ["O", 0.338, 0.7664, 0.7953], ["O", 0.2453, 0.5989, 0.8433], ["Al", 0.0243, 0.3101, 0.8972], ["Hf", 0.8936, 0.9006, 0.5594], ["O", 0.8534, 0.0162, 0.6508], ["Hf", 0.8495, 0.5495, 0.5569], ["O", 0.5068, 0.6344, 0.8425], ["O", 0.5641, 0.2697, 0.7587], ["Hf", 0.439, 0.9635, 0.6911], ["Hf", 0.7196, 0.3649, 0.6267], ["O", 0.926, 0.7174, 0.5563], ["O", 0.2221, 0.9694, 0.9352], ["Hf", 0.3138, 0.6505, 0.7477], ["Al", 0.3767, 0.2107, 0.8524], ["O", 0.9744, 0.9273, 0.9052], ["Hf", 0.6228, 0.9468, 0.5359], ["O", 0.0715, 0.0789, 0.7546]]}, "structure_after_r2scan": {"lattice_angstrom": [[11.361, 0.0, 0.0], [0.0, 11.361, 0.0], [0.0, 0.0, 31.525]], "sites_fractional": [["Ge", 0.9936, 0.9888, 0.4527], ["Ge", 0.2643, 0.2853, 0.4579], ["Ge", 0.0029, 0.5245, 0.4531], ["Ge", 0.2273, 0.7303, 0.434], ["Ge", 0.5119, 0.0302, 0.4429], ["Ge", 0.7367, 0.2131, 0.455], ["Ge", 0.4836, 0.512, 0.4519], ["Ge", 0.7174, 0.7563, 0.4482], ["Ge", 0.1104, 0.3713, 0.4113], ["Ge", 0.3663, 0.1483, 0.4072], ["Ge", 0.1127, 0.8821, 0.4018], ["Ge", 0.3738, 0.6171, 0.3972], ["Ge", 0.626, 0.3735, 0.4149], ["Ge", 0.8704, 0.1153, 0.4063], ["Ge", 0.6159, 0.8851, 0.3999], ["Ge", 0.8704, 0.6394, 0.4087], ["Ge", 0.9958, 0.2458, 0.3622], ["Ge", 0.2528, 0.0055, 0.3616], ["Ge", 0.9954, 0.7499, 0.3588], ["Ge", 0.2389, 0.4876, 0.3601], ["Ge", 0.5044, 0.2574, 0.362], ["Ge", 0.751, 0.9997, 0.358], ["Ge", 0.4982, 0.7504, 0.3576], ["Ge", 0.7488, 0.5002, 0.3646], ["Ge", 0.125, 0.125, 0.3153], ["Ge", 0.375, 0.375, 0.3153], ["Ge", 0.125, 0.625, 0.3153], ["Ge", 0.375, 0.875, 0.3153], ["Ge", 0.625, 0.125, 0.3153], ["Ge", 0.875, 0.375, 0.3153], ["Ge", 0.625, 0.625, 0.3153], ["Ge", 0.875, 0.875, 0.3153], ["Ge", 0.0, 0.0, 0.2703], ["Ge", 0.25, 0.25, 0.2703], ["Ge", 0.0, 0.5, 0.2703], ["Ge", 0.25, 0.75, 0.2703], ["Ge", 0.5, 0.0, 0.2703], ["Ge", 0.75, 0.25, 0.2703], ["Ge", 0.5, 0.5, 0.2703], ["Ge", 0.75, 0.75, 0.2703], ["Ge", 0.125, 0.375, 0.2252], ["Ge", 0.375, 0.125, 0.2252], ["Ge", 0.125, 0.875, 0.2252], ["Ge", 0.375, 0.625, 0.2252], ["Ge", 0.625, 0.375, 0.2252], ["Ge", 0.875, 0.125, 0.2252], ["Ge", 0.625, 0.875, 0.2252], ["Ge", 0.875, 0.625, 0.2252], ["Ge", 0.0, 0.25, 0.1802], ["Ge", 0.25, 0.0, 0.1802], ["Ge", 0.0, 0.75, 0.1802], ["Ge", 0.25, 0.5, 0.1802], ["Ge", 0.5, 0.25, 0.1802], ["Ge", 0.75, 0.0, 0.1802], ["Ge", 0.5, 0.75, 0.1802], ["Ge", 0.75, 0.5, 0.1802], ["Ge", 0.125, 0.125, 0.1351], ["Ge", 0.375, 0.375, 0.1351], ["Ge", 0.125, 0.625, 0.1351], ["Ge", 0.375, 0.875, 0.1351], ["Ge", 0.625, 0.125, 0.1351], ["Ge", 0.875, 0.375, 0.1351], ["Ge", 0.625, 0.625, 0.1351], ["Ge", 0.875, 0.875, 0.1351], ["Ge", 0.9987, 0.0051, 0.0911], ["Ge", 0.2561, 0.2427, 0.0902], ["Ge", 0.002, 0.497, 0.09], ["Ge", 0.2509, 0.7516, 0.0891], ["Ge", 0.4981, 0.9983, 0.0879], ["Ge", 0.7572, 0.2461, 0.0883], ["Ge", 0.5028, 0.4985, 0.0895], ["Ge", 0.7525, 0.7472, 0.0918], ["Ge", 0.1293, 0.3671, 0.0479], ["Ge", 0.3765, 0.123, 0.0399], ["Ge", 0.1239, 0.8839, 0.0475], ["Ge", 0.3742, 0.6228, 0.0441], ["Ge", 0.6329, 0.3732, 0.0445], ["Ge", 0.8865, 0.1258, 0.0405], ["Ge", 0.626, 0.866, 0.0463], ["Ge", 0.8811, 0.6287, 0.0466], ["Ge", 0.0382, 0.2365, 0.9955], ["Ge", 0.2442, 0.9951, 0.9962], ["Ge", 0.9883, 0.7747, 0.0038], ["Ge", 0.2716, 0.4694, 0.0045], ["Ge", 0.4933, 0.2707, 0.9989], ["Ge", 0.7701, 0.9714, 0.0054], ["Ge", 0.5238, 0.7173, 0.0004], ["Ge", 0.741, 0.5223, 0.003], ["O", 0.2526, 0.2233, 0.5081], ["O", 0.8908, 0.3842, 0.8706], ["O", 0.8731, 0.2557, 0.6277], ["Al", 0.0843, 0.5307, 0.8508], ["Hf", 0.5275, 0.7648, 0.7998], ["O", 0.1556, 0.1498, 0.9723], ["O", 0.4657, 0.961, 0.4908], ["O", 0.9537, 0.2411, 0.7971], ["O", 0.684, 0.5977, 0.5436], ["O", 0.2177, 0.447, 0.5426], ["Al", 0.8408, 0.1567, 0.6676], ["O", 0.1473, 0.6984, 0.6424], ["Hf", 0.7116, 0.2939, 0.7396], ["O", 0.2134, 0.6913, 0.5524], ["Hf", 0.1414, 0.112, 0.5388], ["O", 0.351, 0.8321, 0.8809], ["Al", 0.2491, 0.7565, 0.8471], ["O", 0.505, 0.9928, 0.7419], ["O", 0.39, 0.3808, 0.9831], ["O", 0.78, 0.7097, 0.8848], ["O", 0.6562, 0.491, 0.8926], ["O", 0.9948, 0.8574, 0.6026], ["O", 0.3831, 0.4945, 0.8968], ["O", 0.6833, 0.1992, 0.6727], ["O", 0.5599, 0.2366, 0.9501], ["Hf", 0.1262, 0.388, 0.588], ["O", 0.6985, 0.8157, 0.5013], ["O", 0.5856, 0.9308, 0.6585], ["Hf", 0.0706, 0.6943, 0.5872], ["O", 0.8259, 0.2356, 0.4987], ["O", 0.6882, 0.0174, 0.9623], ["O", 0.8659, 0.8598, 0.9867], ["O", 0.9384, 0.7412, 0.8026], ["O", 0.5349, 0.3934, 0.631], ["O", 0.0851, 0.9071, 0.6801], ["Hf", 0.9257, 0.7867, 0.8608], ["O", 0.7602, 0.0345, 0.5432], ["Al", 0.4168, 0.9815, 0.865], ["O", 0.9777, 0.0491, 0.5558], ["O", 0.0989, 0.0736, 0.4789], ["O", 0.6141, 0.6922, 0.6639], ["O", 0.3602, 0.5106, 0.7776], ["O", 0.373, 0.1667, 0.7955], ["O", 0.9843, 0.4252, 0.7225], ["O", 0.983, 0.6162, 0.8786], ["O", 0.1979, 0.308, 0.758], ["Hf", 0.0392, 0.27, 0.7405], ["O", 0.6155, 0.5974, 0.9785], ["Al", 0.4011, 0.863, 0.9342], ["O", 0.7142, 0.1306, 0.7786], ["O", 0.2457, 0.1353, 0.6001], ["O", 0.7051, 0.8609, 0.5863], ["Hf", 0.2752, 0.5785, 0.5107], ["Al", 0.0964, 0.8661, 0.9209], ["O", 0.3562, 0.8836, 0.9864], ["Al", 0.6867, 0.8227, 0.6397], ["O", 0.0438, 0.156, 0.8894], ["O", 0.0188, 0.5231, 0.5915], ["O", 0.3716, 0.3137, 0.6976], ["Hf", 0.5268, 0.588, 0.9053], ["Al", 0.3418, 0.013, 0.5916], ["O", 0.1175, 0.8086, 0.8689], ["Al", 0.3659, 0.5149, 0.8363], ["O", 0.2731, 0.0484, 0.7042], ["Al", 0.213, 0.8233, 0.6597], ["Al", 0.577, 0.6755, 0.5175], ["O", 0.49, 0.9779, 0.9151], ["O", 0.3067, 0.7636, 0.481], ["O", 0.7929, 0.3742, 0.5663], ["Hf", 0.5962, 0.095, 0.6297], ["O", 0.4922, 0.6975, 0.7433], ["Al", 0.1196, 0.0382, 0.7076], ["Hf", 0.6234, 0.1083, 0.9152], ["O", 0.271, 0.9636, 0.5443], ["O", 0.0016, 0.4901, 0.8044], ["O", 0.288, 0.0701, 0.8668], ["O", 0.6046, 0.6492, 0.4603], ["O", 0.7162, 0.4314, 0.6932], ["Al", 0.9393, 0.8869, 0.6542], ["O", 0.1305, 0.6293, 0.7442], ["Hf", 0.5403, 0.101, 0.7899], ["Al", 0.8326, 0.7699, 0.7646], ["O", 0.9284, 0.8905, 0.4887], ["O", 0.8681, 0.6395, 0.732], ["O", 0.4552, 0.5701, 0.5067], ["Hf", 0.7686, 0.597, 0.6797], ["Hf", 0.8233, 0.5432, 0.8987], ["O", 0.3145, 0.9114, 0.632], ["O", 0.2865, 0.2534, 0.9053], ["Al", 0.9961, 0.5562, 0.7516], ["O", 0.2022, 0.4865, 0.956], ["O", 0.1043, 0.1825, 0.6825], ["Hf", 0.8493, 0.1969, 0.5603], ["O", 0.6275, 0.1043, 0.472], ["Al", 0.3639, 0.8641, 0.5167], ["O", 0.0434, 0.2588, 0.56], ["Al", 0.4769, 0.6794, 0.6889], ["Hf", 0.2723, 0.2024, 0.6611], ["Hf", 0.3663, 0.3253, 0.7654], ["O", 0.388, 0.5583, 0.6836], ["O", 0.0735, 0.7555, 0.958], ["O", 0.9785, 0.3098, 0.9524], ["O", 0.8324, 0.511, 0.9586], ["O", 0.9365, 0.5002, 0.5016], ["Hf", 0.8808, 0.0543, 0.7756], ["O", 0.7818, 0.1248, 0.8906], ["O", 0.3686, 0.3585, 0.8328], ["Al", 0.4024, 0.4214, 0.6577], ["O", 0.1242, 0.405, 0.8815], ["Al", 0.2593, 0.4054, 0.9137], ["O", 0.7932, 0.5337, 0.6235], ["O", 0.3404, 0.7862, 0.6956], ["O", 0.4836, 0.7336, 0.9441], ["O", 0.8257, 0.775, 0.6601], ["Al", 0.8931, 0.3741, 0.8141], ["O", 0.8517, 0.9108, 0.7434], ["O", 0.3405, 0.4247, 0.465], ["O", 0.5102, 0.1383, 0.8583], ["O", 0.4353, 0.1132, 0.6533], ["O", 0.4958, 0.0244, 0.5784], ["O", 0.5059, 0.9325, 0.8221], ["O", 0.7668, 0.3944, 0.7846], ["O", 0.6767, 0.2001, 0.5898], ["Al", 0.1934, 0.1221, 0.9113], ["O", 0.8671, 0.1954, 0.7205], ["O", 0.4888, 0.7918, 0.5405], ["O", 0.263, 0.3686, 0.6308], ["O", 0.8995, 0.9781, 0.8324], ["O", 0.1435, 0.6114, 0.4642], ["O", 0.6913, 0.762, 0.7876], ["Al", 0.9168, 0.0564, 0.8812], ["O", 0.3177, 0.7641, 0.796], ["O", 0.2271, 0.5976, 0.8447], ["Al", 0.0058, 0.3087, 0.8984], ["Hf", 0.8803, 0.8946, 0.5506], ["O", 0.8525, 0.013, 0.6515], ["Hf", 0.8401, 0.5422, 0.5551], ["O", 0.4872, 0.6311, 0.8434], ["O", 0.5444, 0.2689, 0.7571], ["Hf", 0.4213, 0.9597, 0.6908], ["Hf", 0.7093, 0.3606, 0.6258], ["O", 0.9151, 0.7107, 0.5521], ["O", 0.2042, 0.9715, 0.9366], ["Hf", 0.2958, 0.6513, 0.7474], ["Al", 0.3618, 0.2105, 0.8533], ["O", 0.9594, 0.9271, 0.908], ["Hf", 0.6102, 0.945, 0.5361], ["O", 0.0478, 0.0718, 0.7532]]}, "definitions": "The barrier for holes is the channel's valence edge less the insulator's, and that for electrons is the insulator's conduction edge less the channel's. By our own rule, the glass's valence edge passes over one filled level for every 20 anions, which in oxides usually puts it 0.2 to 0.7 eV under the highest, and with nitrogen can put it further. Its conduction edge passes over up to as many empty levels that are spread over fewer than ten atoms.", "run_times": ["r²SCAN and HSE06 on the channel's crystal in our DFT code (8 atoms): 44 s on 16 vCPUs (Intel Xeon).", "melt, quench and vibrations of the glass with PET-MAD, 6 runs (110 atoms): 1,183 to 3,055 s each on 4 vCPUs (AMD EPYC, Intel Xeon).", "r²SCAN relaxation of the glass in our DFT code, 6 runs (110 atoms): 103 to 421 s each on 16 vCPUs (AMD EPYC, Intel Xeon).", "levels of the glass in our DFT code, once with HSE06 and twice with dielectric-dependent PBE0, 6 runs (110 atoms): 289 to 497 s each on 16 vCPUs (AMD EPYC).", "melt and quench of the insulator on the channel with PET-MAD, 10 runs (236 atoms): 533 to 1,463 s each on 16 vCPUs (AMD EPYC, Intel Xeon).", "r²SCAN relaxation of the stack in our DFT code, 10 runs (236 atoms): 237 to 532 s each on 16 vCPUs (AMD EPYC, Intel Xeon)."]}